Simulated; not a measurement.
{"formula": "Rh6GeB3", "space_group": "P2_1/m", "property": "orbital make-up of the electronic states", "method": {"name": "r²SCAN, with Löwdin's projections of the states", "program": "our DFT code", "known_error": "In our tests on 61 crystals, our DFT code and VASP agreed within 0.05 eV on a centre and 1 point on a share nine times in ten, but another choice of orbitals often changes a share by 10 to 60% of itself, and typically moves a centre by 0.1 eV, or by 0.3 for an early metal's d and 0.7 for a metal's p."}, "notes": ["Our DFT code projects the states on free atoms' orbitals, made orthogonal by Löwdin's method, and our own script averages over energy, so counts and shares are approximate.", "A shell's centre is the mean energy of the middle 80% of its filled states, over all its element's atoms, and its marks are the means around their 10% and 90% points. Its count includes its share of the bonds, so a formally empty shell has one too.", "Energies are from the Fermi level, and states are counted down to −12 eV, or −17 for Ge 4s, Ge 4p and B 2p. A shell may have gaps between its marks, so its centre is a mean and needn't be a level. Weight in a distant band can pull a mark far out, and the centre too.", "Densities of states are of both spins, and are converged to about 5%, except beside narrow peaks and in dips. Those at the Fermi level are averaged over about 0.1 eV, so beside a steep edge they take in its tail.", "The rest of the states lies in shells that aren't named, such as most elements' outer s, or in no orbital, as between the atoms. Most metals' empty p shells aren't projected on, so their neighbours' counts and shares take in part of that weight."], "values": {"filled_shells": {"Rh 4d": {"electrons_per_atom": 8.2, "centre_eV": -2.94, "lower_mark_eV": -5.9, "upper_mark_eV": -0.7}, "Ge 4s": {"electrons_per_atom": 1.4, "centre_eV": -9.6, "lower_mark_eV": -11.0, "upper_mark_eV": -5.3}, "Ge 4p": {"electrons_per_atom": 2.6, "centre_eV": -4.24, "lower_mark_eV": -6.7, "upper_mark_eV": -1.5}, "B 2p": {"electrons_per_atom": 2.3, "centre_eV": -4.51, "lower_mark_eV": -6.2, "upper_mark_eV": -1.8}}, "states_at_the_fermi_level_per_eV_per_atom": 0.61, "mean_states_per_eV_per_atom_in_ranges_from_the_fermi_level": {"−1.5 to 0 eV": 0.97, "−0.3 to 0 eV": 0.52, "0 to 0.3 eV": 0.5, "0 to 1.5 eV": 0.31}, "shares_at_the_fermi_level_percent": {"Rh 4d": 86, "B 2p": 5, "Ge 4p": 4, "Ge 4s": 1, "the rest": 4}, "states_at_the_fermi_level_per_eV_per_atom_of_its_element": {"Rh 4d": 0.88, "Ge 4s": 0.065, "Ge 4p": 0.22, "B 2p": 0.11}}, "structure": {"cell": {"a": 8.699, "b": 3.305, "c": 8.963, "beta": 108.97}, "sites": [["Rh", "2e", 0.0492, 0.25, 0.3928], ["Rh", "2e", 0.1, 0.25, 0.9438], ["Rh", "2e", 0.2644, 0.25, 0.6936], ["Rh", "2e", 0.4453, 0.25, 0.1357], ["Rh", "2e", 0.5893, 0.25, 0.4528], ["Rh", "2e", 0.7784, 0.25, 0.7536], ["Ge", "2e", 0.7041, 0.25, 0.0813], ["B", "2e", 0.0701, 0.25, 0.1667], ["B", "2e", 0.5175, 0.25, 0.6845], ["B", "2e", 0.8364, 0.25, 0.471]], "relaxed_in": "r²SCAN", "starting_structure": "a calculated one from the Alexandria database"}, "ground_state": {"method": "r²SCAN", "program": "our DFT code", "energy_above_hull_meV_per_atom": 47, "magnetic_order": "none"}, "notes_on_the_results": {"notes": ["Within 1.5 eV of the Fermi level the density of states, per eV and atom and averaged over about 0.1 eV, is highest (1.26) at −1.20 eV. Within 1.5 eV of the Fermi level it is lowest (0.19) at +1.30 eV."]}, "run_times": {"this_property": ["Our DFT code, r²SCAN single point with density of states (20 atoms, 275 k-points, 1,280-point k-mesh for the density of states): 70 s on 16 vCPUs (AMD EPYC)."]}}